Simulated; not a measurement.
{"formula": "Ag2ZnMnO4", "space_group": "P2/m", "property": "band gap", "method": {"name": "HSE06, without phonons or spin–orbit coupling", "program": "dft", "known_error": "In our tests on 44 magnetic insulators of 3d metals, HSE06 missed the measured gap, mostly an edge of absorption, by 0.7 eV on average, and was usually too wide."}, "notes": ["Whether the gap is direct is judged in the zone of the magnetic cell, which is twice as large as the crystal's primitive cell and folds its bands.", "The remaining notes are on the crystal's structure and ground state.", "r²SCAN+U can choose the wrong magnetic order, or give one to a crystal that really has none."], "values": {"band_gap_eV": 1.66, "gap_type": "indirect", "least_direct_gap_eV": 1.97, "sizes_of_the_largest_moments_within_atomic_spheres_μB": {"Mn": 2.71}}, "structure": {"cell": {"a": 5.283, "b": 2.961, "c": 6.43, "beta": 106.79}, "sites": [["Ag", "1a", 0, 0, 0], ["Ag", "1e", 0.5, 0.5, 0], ["Zn", "1f", 0, 0.5, 0.5], ["Mn", "1g", 0.5, 0, 0.5], ["O", "2m", 0.136, 0, 0.3385], ["O", "2n", 0.4173, 0.5, 0.6634]], "relaxed_in": "r²SCAN+U (U = 1.7 eV on Mn)", "starting_structure": "a calculated one, made by putting other elements into a structure from the Materials Project or the Crystallography Open Database and relaxing it with the learned potential PET-OMat"}, "ground_state": {"method": "r²SCAN+U", "program": "dft", "energy_above_hull_meV_per_atom": 0, "band_gap_eV": 0.75, "magnetic_order": "antiferromagnetic"}, "run_times": {"this_property": ["HSE06 single point with band energies (16 atoms, 36 k-points, bands at 11 k-points, spin-polarised): 58 s on 16 vCPUs (AMD EPYC)."]}}